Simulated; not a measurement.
{"formula": "Ca3Ni4Ga4", "space_group": "I-43m", "property": "surface energy and work function", "of": {"face": "(1 1 0)", "terminations": ["Ga, with 2 Ca at 0.57 Å beneath it as cut", "Ni, with CaNi2Ga2 at 1.27 Å beneath it as cut"]}, "method": {"name": "r²SCAN on a slab", "program": "dft", "known_error": "In our r²SCAN tests, work functions were 0.2 eV too low on average and up to 0.7 (37 faces of 16 crystals), and five elements' mean surface energies within 21% of measurement; compounds' are untested."}, "notes": ["The slab has no spin, so any moment that Ni would take up at the face is left out.", "The surface stress is rough: in our test on one face of a metal, it went from 0.8 to 1.9 N/m with the mesh and the thickness.", "The cut breaks 15.8 Ca–Ga (3.01 to 3.47 Å), 10.5 Ca–Ni (3.04 Å), 10.5 Ni–Ga (2.32 to 2.44 Å) and 5.3 Ca–Ca (3.66 Å) bonds per nm², for the two new faces together.", "The slab's two sides differ, so its energy and stress are their means, and any pair of numbers is in the order of the terminations.", "The slab is bare and stoichiometric. A learned potential (PET-OMat) chose its cut and starting positions, from which r²SCAN relaxed it, with its middle held. A reconstruction may have been missed, and no other thickness was tried."], "caution": "Some of these results are doubtful; see the notes after them.", "structure": {"cell": {"a": 7.327}, "sites": [["Ca", "6b", 0, 0.5, 0.5], ["Ni", "8c", 0.1227, 0.1227, 0.1227], ["Ga", "8c", 0.3054, 0.3054, 0.3054]], "relaxed_in": "r²SCAN", "starting_structure": "a calculated one from the Materials Project", "slab": {"atoms": 22, "thickness_A": 10.4, "surface_cell": {"a": 6.34, "b": 6.34, "gamma": 109.5}}}, "values": {"mean_surface_energy_J_per_m2": 1.33, "work_function_eV": [3.77, 3.78], "mean_tensile_surface_stress_averaged_over_directions_N_per_m": 1.4, "outer_atoms_move_out_from_slab_middle_A": [{"Ga": 0.28}, {"Ni": -0.25}]}, "ground_state": {"method": "r²SCAN", "program": "dft", "energy_above_hull_meV_per_atom": 0, "magnetic_order": "none"}, "notes_on_the_results": {"notes": ["Relaxing moves Ga atoms by up to 1.2 Å, so the values are of a face that has rearranged, and may no longer end as it was cut.", "Another cut of this face gives 1.28 J/m²."]}, "run_times": {"this_property": ["The learned potential PET-OMat, first guess at the structure, which DFT may not use (11 atoms): 6 s on 4 vCPUs (AMD EPYC).", "The learned potential PET-OMat, screening and relaxations of candidate slabs, 3 runs (at most 112 atoms): from 53 s (1 face) to 3.3 min (8 faces) on 16 vCPUs, summing to 5.4 min.", "r²SCAN relaxation in a fixed cell (22 atoms, 36 k-points, cell with vacuum, 10 steps): 2.9 min on 4 vCPUs (Intel Xeon 6975P-C).", "r²SCAN relaxation in a fixed cell, 2 runs (44 atoms, 24 k-points, cell with vacuum): 1.8 min (4 steps) and 2.4 min (5 steps) on 16 vCPUs.", "r²SCAN single point, 5 runs: from 93 s (22 atoms, 81 k-points, cell with vacuum) to 15 min (44 atoms, 54 k-points, cell with vacuum) on 4 vCPUs, summing to 32 min.", "r²SCAN single point (22 atoms, 576 k-points): 2.1 min on 16 vCPUs (AMD EPYC).", "r²SCAN relaxation in a fixed cell, 3 runs (cell with vacuum): from 40 s (33 atoms, 25 k-points, 4 steps) to 3.8 min (66 atoms, 15 k-points, 5 steps) on 16 vCPUs (AMD EPYC), summing to 5.4 min.", "r²SCAN single point, 3 runs (cell with vacuum): from 52 s (22 atoms, 81 k-points) to 8.3 min (66 atoms, 32 k-points) on 16 vCPUs, summing to 10 min.", "r²SCAN single point (11 atoms, 1,152 k-points): 2.1 min on 4 vCPUs (AMD EPYC).", "Together these used 9.7 vCPU-hours.", "These runs were for 6 cuts of its faces together."]}}